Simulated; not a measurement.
{"formula": "ZrTiPdAu", "space_group": "P4mm", "property": "Mössbauer parameters", "of": {"nucleus": "197Au"}, "method": {"name": "r²SCAN", "program": "dft", "known_error": "Those of linear gold(I) were 11 to 38% too small, and those of square-planar gold(III) up to 1.9 mm/s off, most of all where the measured one is near zero. These runs use the DFT code's usual PAW data, as the ground state did."}, "notes": ["The hyperfine field rests on the calculated magnetic order, leaves out its orbital and dipolar parts, which can be as large, and isn't given as a value. It has hardly been tested at this nucleus, and may be several times off.", "Spin–orbit coupling is left out, which can move the gradients at and beside Au. In our tests it moved some heavy elements' by next to nothing, and Bi's in Bi₂Se₃ by over half.", "The gradients are those of the magnetic state, whose order, uneven filling of the orbitals or slight distortion can give a site a gradient or an asymmetry that the structure's symmetry forbids.", "The line was fitted to shifts from −1.47 to +2.45 mm/s, so one outside that range may be further off."], "caution": "The crystal's structure or ground state is in some doubt; see the notes after the results.", "structure": {"cell": {"a": 3.38, "c": 6.213}, "sites": [["Zr", "1a", 0, 0, 0], ["Ti", "1b", 0.5, 0.5, 0.2975], ["Pd", "1b", 0.5, 0.5, 0.7693], ["Au", "1a", 0, 0, 0.5083]], "relaxed_in": "r²SCAN", "starting_structure": "a calculated one from the Alexandria database"}, "values": {"sites": {"Au": {"isomer_shift_mm_per_s": null, "quadrupole_splitting_mm_per_s": -2.26, "Vzz_1e21_V_per_m2": -21.3, "asymmetry": 0, "Vzz_axis": "along c", "contact_hyperfine_field_T": null}}}, "ground_state": {"method": "r²SCAN", "program": "dft", "energy_above_hull_meV_per_atom": 81, "magnetic_order": "antiferromagnetic", "kind_of_order_is_decided_in_this_method": false}, "notes_on_the_results": {"notes": ["The parameters are for atoms at rest. Velocities are for the γ ray of 77.3 keV. The splitting has the sign of eQVzz, for the ground level's tabulated quadrupole moment Q of +547 mb (Stone, IAEA, INDC(NDS)-0833, 2021).", "At Au the isomer shift comes out as +5.12 mm/s.", "At Au the calculation gives a contact hyperfine field of zero.", "By Löwdin's projections in the DFT code, Au's d orbitals hold 9.59 electrons, and dxy + dx²−y² − (dxz + dyz)/2 − dz² is +0.03, with z along the axis of Vzz. These counts move charge from anions to cations, so they compare only between sites with like neighbours, and to about 0.03 electron. A positive imbalance makes Vzz more positive, but uneven p orbitals, which aren't counted, often outweigh it.", "The isomer shift is against a source in Pt, from the density at the nucleus by a straight line that is fitted to the measured shifts of 12 sites. It misses those by nearly a fifth of their range, so the shift isn't given as a value.", "The remaining notes are on the crystal's structure and ground state.", "The magnetic order is undecided, since the lowest states are too close to rank with confidence. Only some starts reach its moments, and DFT often gives such a metal moments that the real one lacks, so this one's may not be real."]}, "run_times": {"this_property": ["r²SCAN single point with electric field gradients (8 atoms, 3,087 k-points, spin-polarised): 2.7 min on 16 vCPUs (Intel Xeon).", "r²SCAN single point with electric field gradients on a coarser k-mesh as a check (8 atoms, 1,600 k-points, spin-polarised): 2.7 min on 4 vCPUs (Intel Xeon).", "r²SCAN single point (8 atoms, 1,568 k-points, spin-polarised): 60 s on 16 vCPUs (AMD EPYC).", "Together these used 70 vCPU-minutes."]}}